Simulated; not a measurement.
{"material": "Ccce AuSn₄(010) on C2/m TaAs₂(20-1)", "family": "joints between two conductors", "design": {"substrate": "TaAs2", "film": "AuSn4", "fit": 1}, "method": "One abrupt interface between two stoichiometric slabs in vacuum, at 0 K, with the film strained to the substrate. Indices are on the axes of each space group's standard setting. Each crystal was relaxed beforehand in r²SCAN+rVV10 in VASP. The learned potential PET-MAD ranked its faces and endings, and with D3 chose the arrangement, and but for magnetic metals and some other magnets set the film's thinning and inner displacements and each slab's far face, which DFT holds as they are. r²SCAN+rVV10 in our DFT code (PAW, 480 eV, dipole correction) relaxed up to 6 Å on each side of the interface, and the same atoms of each slab alone, for up to three pairs of endings. The values are those of the pair with the highest work of separation less the cost of its two cuts, which is the potential's less what the bare slabs gain in DFT.", "check_against_measurements": {"summary": "The works were compared with published values for 30 pairs. The 6 pairs of solid elements, whose values rest on estimated surface energies, were 0.27 J/m² off (root mean square), but the 24 of a metal on a carbide, nitride or boride, mostly measured as liquid drops and then raised by 28% (the median by which the solid metals' calculated surface energies exceed their liquids' measured surface tensions), were 1.3 J/m² too high on average, and their differences hardly beat predicting none (1.15 against 1.26 J/m²). The work functions of 41 faces, nearly all of elements, were 0.31 eV off, and 0.11 eV too low on average. Works between other compounds, and the distance, are unchecked. About a fifth of the library was added after this comparison: most of its magnets, ordered alloys and semimetals, every crystal of over 24 atoms, and those with Pr, Nd or a noble gas.", "properties": {"work of separation": {"bar": "missed, with an error in a change of 1.18 J/m², against a bar of 0.45 and 1.44 for predicting no change", "least_change_taken_as_resolved": "1.45 J/m²"}, "contact potential": {"bar": "missed, with an error in a change of 0.41 eV, against a bar of 0.30 and 0.82 for predicting no change", "least_change_taken_as_resolved": "0.45 eV"}}}, "warnings": ["Nothing tests how far the two crystals would react in time, or whether this interface could be grown. Other faces, endings or oxygen contents can give very different values."], "caution": "Some of these results are doubtful; see the notes after them.", "substrate": {"formula": "TaAs2", "space_group": "C2/m", "lattice_lengths_A": [9.348, 3.406, 7.78], "face": "(20-1)", "cells_in_the_ending": 1, "outer_planes_before_relaxing": "As₂, Ta at 0.8 Å, Ta at 1.9 Å, As₂ at 2.6 Å", "on_the_relaxed_bare_face": "each element's outermost atom lies at a depth of 0.0 Å for As and 0.9 Å for Ta", "bare_work_function_eV": 5.16}, "film": {"formula": "AuSn4", "space_group": "Ccce", "lattice_lengths_A": [6.533, 11.803, 6.516], "face": "(010)", "cells_in_the_ending": 1, "outer_planes_before_relaxing": "Au, Sn₄ at 1.5 Å (the cut goes through a plane of Au₂, and leaves it partly filled, with Au)", "on_the_relaxed_bare_face": "each element's outermost atom lies at a depth of 0.0 Å for Au and 0.2 Å for Sn", "note": "The lattice lengths are the unstrained crystal's, and the bare levels the strained film's.", "bare_work_function_eV": 4.48}, "fit": "2 cells of AuSn₄(010) on 4 of TaAs₂(20-1), with [100] along [010], in 92.7 Å² and 112 atoms; the film is strained by +4.4% and +4.3% in the plane and −5.0% along its normal", "values": {"work_of_separation_J_per_m2": 1.27, "shortest_distance_across_A": 2.64, "contact_potential_eV": -0.68}, "standard_errors": {}, "definitions": {"work_of_separation_J_per_m2": "The energy to part the interface into two relaxed slabs, with the film still strained.", "shortest_distance_across_A": "The shortest distance between an atom of the substrate and one of the film.", "contact_potential_eV": "The film's work function less the substrate's, on the bare faces that join."}, "search": ["the learned potential PET-MAD, with D3's dispersion, relaxed 32 placings, and has a work of separation of 1.41 J/m² for this one", "TaAs₂ ends, before relaxing and in one cell of its face, in As₂, Ta at 0.8 Å, Ta at 1.9 Å, As₂ at 2.6 Å", "AuSn₄ ends, before relaxing and in one cell of its face, in Au, Sn₄ at 1.5 Å (the cut goes through a plane of Au₂, and leaves it partly filled, with Au)"], "other_endings": [], "bonding": "shortest distance across 2.64 Å (Au–As, the film's atom first); contacts within 1.17 times their covalent radii and 0.7 Å of both atoms' shortest: Au–As 2.2 per nm² at 2.64–2.70 Å, Sn–As 6.5 per nm² at 2.68–2.83 Å, Sn–Ta 4.3 per nm² at 3.00–3.06 Å", "structure": {"cell_A": [[-6.812, 0.0, 0.0], [0.0, -13.603, 0.0], [0.0, 0.0, 38.4]], "symbols": "As As Ta Ta As As As As Ta Ta As As As As Ta Ta As As As As Ta Ta As As As As Ta Ta As As As As Ta Ta As As As As Ta Ta As As As As Ta Ta As As As As Ta Ta As As As As Ta Ta As As As As Ta Ta As As As As Ta Ta As As Au Sn Sn Sn Sn Sn Sn Sn Sn Au Au Sn Sn Sn Sn Sn Sn Sn Sn Au Au Sn Sn Sn Sn Sn Sn Sn Sn Au Au Sn Sn Sn Sn Sn Sn Sn Sn Au", "substrate_atoms": 72, "positions_from_the_learned_potential_A": [[-5.11, -0.66, 7.69], [-5.11, -4.42, 7.9], [-3.41, -2.54, 8.58], [-5.11, -6.53, 9.61], [-3.41, -4.59, 10.22], [-5.11, -1.69, 10.48], [-5.11, -6.8, 12.34], [-3.41, -3.91, 12.56], [-5.11, -1.96, 13.16], [-3.41, -5.96, 14.26], [-5.11, -4.01, 14.86], [-3.4, -1.12, 15.08], [-3.41, -6.24, 16.94], [-5.11, -3.34, 17.2], [-3.4, -1.39, 17.78], [-5.12, -5.4, 18.84], [-3.47, -3.47, 19.56], [-5.09, -0.47, 19.69], [-1.7, -0.66, 7.69], [-1.7, -4.42, 7.9], [-0.0, -2.54, 8.58], [-1.7, -6.53, 9.61], [-0.0, -4.59, 10.22], [-1.7, -1.69, 10.48], [-1.7, -6.8, 12.34], [-0.0, -3.91, 12.56], [-1.7, -1.96, 13.16], [-0.0, -5.96, 14.26], [-1.7, -4.01, 14.86], [-6.81, -1.12, 15.09], [-0.01, -6.24, 16.95], [-1.71, -3.33, 17.2], [-6.81, -1.4, 17.8], [-1.73, -5.38, 18.84], [-0.02, -3.48, 19.55], [-1.7, -0.47, 19.66], [-3.41, -7.47, 7.69], [-3.4, -11.23, 7.9], [-1.71, -9.34, 8.58], [-3.41, -13.33, 9.61], [-1.71, -11.39, 10.22], [-3.41, -8.49, 10.48], [-3.41, -13.6, 12.34], [-1.7, -10.71, 12.56], [-3.41, -8.76, 13.16], [-1.7, -12.76, 14.26], [-3.41, -10.81, 14.86], [-1.7, -7.92, 15.09], [-1.7, -13.04, 16.94], [-3.4, -10.13, 17.2], [-1.7, -8.2, 17.81], [-3.4, -12.18, 18.84], [-1.69, -10.29, 19.54], [-3.41, -7.29, 19.67], [-6.81, -7.47, 7.69], [-6.81, -11.23, 7.9], [-5.11, -9.34, 8.58], [-0.0, -13.33, 9.61], [-5.11, -11.39, 10.22], [-6.81, -8.49, 10.48], [-0.0, -13.6, 12.34], [-5.11, -10.71, 12.56], [-6.81, -8.76, 13.16], [-5.11, -12.76, 14.26], [-0.0, -10.81, 14.86], [-5.11, -7.92, 15.09], [-5.11, -13.04, 16.94], [-6.81, -10.14, 17.21], [-5.11, -8.19, 17.79], [-6.81, -12.2, 18.84], [-5.12, -10.28, 19.56], [-0.01, -7.24, 19.72], [-5.65, -0.79, 30.71], [-3.72, -5.67, 30.46], [-0.76, -2.7, 30.46], [-0.75, -5.67, 30.52], [-3.73, -2.7, 30.53], [-4.54, -6.47, 27.67], [-6.75, -1.87, 27.67], [-1.16, -5.25, 27.66], [-3.33, -3.1, 27.66], [-2.24, -0.78, 26.25], [-5.65, -4.18, 26.21], [-6.79, -6.34, 24.55], [-4.6, -1.83, 24.88], [-3.4, -5.32, 24.68], [-1.15, -3.14, 24.81], [-5.28, -5.3, 21.89], [-1.78, -0.85, 22.33], [-2.09, -4.89, 21.75], [-4.42, -2.1, 21.86], [-0.13, -3.05, 22.22], [-5.65, -7.59, 30.71], [-3.72, -12.47, 30.46], [-0.76, -9.5, 30.46], [-0.75, -12.47, 30.52], [-3.73, -9.51, 30.53], [-4.54, -13.27, 27.67], [-6.75, -8.68, 27.67], [-1.16, -12.05, 27.66], [-3.33, -9.91, 27.66], [-2.24, -7.58, 26.25], [-5.65, -10.98, 26.21], [-6.72, -13.24, 24.75], [-4.7, -8.57, 24.93], [-3.36, -12.08, 24.83], [-1.2, -9.92, 24.89], [-6.56, -12.09, 21.85], [-3.09, -7.83, 22.37], [-3.53, -11.82, 21.81], [-5.91, -8.8, 21.81], [-1.5, -9.98, 22.17]], "relaxed_positions_A": [[-5.11, -0.66, 7.69], [-5.11, -4.42, 7.9], [-3.41, -2.54, 8.58], [-5.11, -6.53, 9.61], [-3.41, -4.59, 10.22], [-5.11, -1.69, 10.48], [-5.11, -6.8, 12.34], [-3.41, -3.91, 12.56], [-5.11, -1.96, 13.16], [-3.41, -5.96, 14.26], [-5.11, -4.01, 14.86], [-3.41, -1.12, 15.08], [-3.4, -6.24, 16.97], [-5.11, -3.35, 17.22], [-3.4, -1.39, 17.78], [-5.12, -5.4, 18.87], [-3.45, -3.47, 19.57], [-5.08, -0.52, 19.68], [-1.7, -0.66, 7.69], [-1.7, -4.42, 7.9], [-0.0, -2.54, 8.58], [-1.7, -6.53, 9.61], [-0.0, -4.59, 10.22], [-1.7, -1.69, 10.48], [-1.7, -6.8, 12.34], [0.0, -3.91, 12.56], [-1.7, -1.96, 13.16], [0.0, -5.96, 14.26], [-1.7, -4.01, 14.86], [-6.81, -1.12, 15.08], [-0.0, -6.24, 16.97], [-1.7, -3.35, 17.23], [-6.8, -1.4, 17.8], [-1.72, -5.38, 18.9], [0.0, -3.48, 19.6], [-1.7, -0.5, 19.65], [-3.41, -7.47, 7.69], [-3.4, -11.23, 7.9], [-1.71, -9.34, 8.58], [-3.41, -13.33, 9.61], [-1.71, -11.39, 10.22], [-3.41, -8.49, 10.48], [-3.41, -13.6, 12.34], [-1.7, -10.71, 12.56], [-3.41, -8.76, 13.16], [-1.7, -12.76, 14.26], [-3.41, -10.81, 14.86], [-1.7, -7.92, 15.08], [-1.69, -13.04, 16.96], [-3.4, -10.14, 17.21], [-1.69, -8.2, 17.81], [-3.4, -12.18, 18.88], [-1.69, -10.29, 19.59], [-3.4, -7.33, 19.66], [-6.81, -7.47, 7.69], [-6.81, -11.23, 7.9], [-5.11, -9.34, 8.58], [-0.0, -13.33, 9.61], [-5.11, -11.39, 10.22], [-6.81, -8.49, 10.48], [0.0, -13.6, 12.34], [-5.11, -10.71, 12.56], [-6.81, -8.76, 13.16], [-5.11, -12.76, 14.26], [0.0, -10.81, 14.86], [-5.11, -7.92, 15.08], [-5.1, -13.03, 16.97], [-6.8, -10.15, 17.22], [-5.11, -8.2, 17.79], [-6.8, -12.2, 18.87], [-5.13, -10.28, 19.59], [0.01, -7.31, 19.71], [-5.69, -0.69, 30.73], [-3.77, -5.58, 30.48], [-0.81, -2.61, 30.48], [-0.79, -5.58, 30.54], [-3.77, -2.61, 30.55], [-4.58, -6.38, 27.69], [-6.79, -1.78, 27.69], [-1.2, -5.15, 27.68], [-3.37, -3.01, 27.68], [-2.29, -0.68, 26.27], [-5.69, -4.08, 26.23], [-6.82, -6.3, 24.46], [-4.62, -1.81, 24.86], [-3.51, -5.26, 24.7], [-1.2, -3.09, 24.83], [-5.2, -5.25, 21.92], [-1.79, -0.84, 22.31], [-2.0, -5.03, 21.86], [-4.4, -2.11, 21.86], [-0.14, -3.03, 22.26], [-5.69, -7.49, 30.73], [-3.77, -12.38, 30.48], [-0.81, -9.41, 30.48], [-0.79, -12.38, 30.54], [-3.77, -9.41, 30.55], [-4.58, -13.18, 27.69], [-6.79, -8.58, 27.69], [-1.2, -11.95, 27.68], [-3.37, -9.81, 27.68], [-2.29, -7.49, 26.27], [-5.69, -10.89, 26.23], [-6.74, -13.18, 24.76], [-4.71, -8.47, 24.94], [-3.39, -11.98, 24.89], [-1.23, -9.82, 24.91], [-6.54, -12.13, 21.92], [-3.1, -7.9, 22.33], [-3.53, -11.87, 21.88], [-5.94, -8.79, 21.86], [-1.5, -10.03, 22.2]], "largest_force_eV_per_A": 0.049}, "notes_on_the_results": {"warnings": ["TaAs₂ has few states at its Fermi level, which its faces, strain or doping can therefore move, and it's calculated without spin–orbit coupling.", "The joined cell has rearranged, moving an atom of Sn in AuSn₄ by 3.0 Å, and another search could end elsewhere."]}, "run_times": ["structure search with the learned potential PET-MAD and D3 (112 atoms): 194 s on 16 vCPUs (AMD EPYC).", "r²SCAN+rVV10 relaxation of a slab in our DFT code, 3 runs (40 to 112 atoms): 70 to 574 s each on 16 vCPUs (AMD EPYC).", "r²SCAN+rVV10 single point of a slab in our DFT code (112 atoms): 295 s on 60 vCPUs (Intel Xeon).", "r²SCAN+rVV10 single point of a slab in our DFT code, 2 runs (40 to 72 atoms): 117 to 209 s each on 16 vCPUs (AMD EPYC)."]}